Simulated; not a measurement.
{"material": "ScIr₂ on Si(110)", "family": "metallic compounds on silicon and germanium", "design": {"semiconductor": "Si", "face": "(110)", "contact": "ScIr2"}, "name": "ScIr₂ on Si(110)", "semiconductor": "Si", "semiconductor_face": "(110)", "contact": "ScIr2", "contact_structure": "relaxed from COD 2310175", "contact_space_group": "Fd-3m", "spin": "none, so any magnetic order is left out", "terminating_element": null, "segregated_element": null, "method": "Periodic cells of alternating semiconductor and contact, each with two interfaces and its own orientation of the contact, which takes the strain. The learned potential PET-MAD chose each cell's endings and arrangement. Our DFT code then relaxed all but the semiconductor's middle in r²SCAN (PAW, 480 eV). A barrier joins r²SCAN's Fermi level to the bulk's HSE06 band edges through the electrostatic potential in that middle, with spin–orbit coupling in the valence edge. It and the interface energy are means of the cell's two interfaces. The interface energy is against the bulk semiconductor and the strained contact, whose strain energy is the learned potential's, at the chemical potentials given, which are in the middle of any range that is left free, and against the pure element for any added atoms. That with no reservoir has each cell at the potentials that favour it least, of those that the two crystals allow. A relaxation has settled once its forces are under 0.12 eV/Å and the next step promises under 0.03 eV, or once they are under 0.35 eV/Å and two steps have gained under 0.03 eV.", "check_against_measurements": {"summary": "This method failed its comparison with measurements on such contacts. Against published barriers of 12 compound contacts on Si and Ge, half of them sputtered nitrides and most with one reading, it was 0.30 eV off (root mean square). The difference between two contacts was 0.36 eV off, which is worse than the 0.26 eV of predicting none, and had the right sign in only 7 of 18 pairs that differ by 0.2 eV or more. Three of the nitrides, including the worst miss, had an amorphous layer at the interface, which the calculation lacks, but it fails without them too. SiGe and interface energies are unchecked. So these values are this method's, and aren't known to be a real contact's.", "properties": {}}, "notes": ["every interface is clean and at 0 K; the search lets the outer 3 to 4 Å of each crystal mix, which for a reactive metal can take up most or all of the contact, as that may be only 11 Å thick", "the search is short and can miss the lowest arrangement, and the barriers have no image lowering or band bending", "the k-mesh is shifted to leave out the zone's centre, so states at a band's very edge aren't sampled; a negative barrier means that the Fermi level lies in the band, and its size is rough", "VASP supplied the band edges' small steps from the k-mesh to the true extrema, and the spin–orbit shift"], "caution": "Some of these results are doubtful; see the notes after them.", "electron_barrier_eV": 0.5, "hole_barrier_eV": 0.62, "hse06_band_gap_eV": 1.12, "interface_energy_J_per_m2": -0.63, "interface_energy_with_no_reservoir_J_per_m2": -0.39, "values_are": "means over the cells", "cells_without_a_result": 0, "barrier_standard_error_eV": 0.14, "barrier_standard_error_is": "from the 0.14 eV by which such a contact's cells usually scatter", "chemical_potentials_against_the_elements_eV": {"Si": 0.0, "Sc": -1.24, "Ir": -0.62}, "cells": [{"contact_face": "(100)", "contact_strains_percent": [4.5, -1.4], "area_angstrom2": 83.7, "formula": "Ir50Sc27Si104", "electron_barrier_eV": 0.5, "hole_barrier_eV": 0.62, "interface_energy_J_per_m2": -0.63, "k_mesh": [4, 4, 1], "largest_force_eV_per_angstrom": 0.09, "relaxation_settled": true, "thickest_mixed_layer_angstrom": 2.4, "contact_atoms": 77, "contact_atoms_over_3.6_angstrom_from_the_semiconductors": 41, "structure_from_the_learned_potential": {"lattice_angstrom": [[-7.693, 0.0, 0.0], [-3.846, -10.879, 0.0], [1.221, -1.431, 39.153]], "species": ["Ir", "Ir", "Ir", "Ir", "Ir", "Ir", "Sc", "Sc", "Sc", "Ir", "Si", "Si", "Ir", "Ir", "Ir", "Si", "Sc", "Sc", "Si", "Si", "Si", "Ir", "Ir", "Si", "Si", "Sc", "Sc", "Si", "Si", "Si", "Si", "Si", "Si", "Si", "Si", "Si", "Si", "Si", "Si", "Si", "Si", "Si", "Si", "Si", "Si", "Si", "Si", "Si", "Si", "Si", "Si", "Si", "Si", "Si", "Si", "Si", "Si", "Si", "Si", "Si", "Si", "Si", "Si", "Si", "Si", "Si", "Si", "Si", "Si", "Si", "Si", "Si", "Si", "Si", "Si", "Si", "Si", "Si", "Si", "Si", "Si", "Si", "Si", "Si", "Si", "Si", "Si", "Si", "Si", "Si", "Si", "Si", "Si", "Si", "Si", "Si", "Si", "Si", "Si", "Si", "Si", "Si", "Si", "Si", "Si", "Si", "Si", "Si", "Si", "Si", "Si", "Si", "Si", "Si", "Si", "Si", "Si", "Ir", "Ir", "Ir", "Si", "Ir", "Si", "Si", "Sc", "Sc", "Si", "Ir", "Ir", "Ir", "Si", "Ir", "Si", "Sc", "Sc", "Sc", "Ir", "Ir", "Ir", "Ir", "Ir", "Ir", "Sc", "Sc", "Sc", "Ir", "Ir", "Ir", "Ir", "Ir", "Ir", "Sc", "Sc", "Sc", "Ir", "Ir", "Ir", "Ir", "Ir", "Ir", "Sc", "Sc", "Sc", "Ir", "Ir", "Ir", "Ir", "Ir", "Ir", "Sc", "Sc", "Sc", "Ir", "Ir", "Ir", "Ir", "Ir", "Ir", "Sc", "Sc", "Sc"], "cartesian_positions_angstrom": [[-5.75, -1.988, -15.291], [-5.653, -9.42, -15.185], [-3.759, -0.343, -15.105], [-3.757, -7.665, -15.075], [-9.503, -5.85, -14.894], [-7.502, -3.9, -14.55], [-8.595, -8.608, -14.404], [-4.729, -5.002, -14.319], [-0.926, -1.283, -14.374], [-3.682, -2.394, -13.479], [-2.039, -4.078, -13.374], [-7.628, -5.948, -13.371], [-3.878, -9.58, -13.181], [-5.861, -7.53, -13.212], [-5.539, -0.431, -13.078], [-6.113, -2.822, -12.997], [-2.841, -6.769, -12.538], [-6.668, -10.417, -12.541], [-9.593, -9.365, -11.786], [-7.803, -7.818, -11.707], [-2.06, -2.202, -11.69], [-7.831, -4.0, -11.531], [-3.862, -4.028, -11.236], [-4.734, -8.51, -11.339], [-4.557, -1.55, -11.204], [-7.47, -0.893, -11.333], [-5.756, -5.894, -11.02], [-8.445, -5.989, -10.155], [-5.932, -3.218, -10.123], [-1.878, -3.7, -9.801], [-3.146, -5.822, -9.861], [-5.735, -9.586, -9.52], [-3.836, -0.078, -9.489], [-9.608, -9.64, -9.448], [-3.854, -10.775, -8.972], [-7.728, -6.679, -7.875], [-5.762, -2.745, -7.753], [-3.805, -6.77, -7.784], [-5.81, -8.051, -7.755], [-1.889, -2.747, -7.648], [-9.578, -8.121, -7.682], [-3.813, -1.422, -7.61], [-7.665, -1.47, -7.381], [-9.592, -9.503, -5.769], [-5.782, -9.453, -5.806], [-5.756, -4.1, -5.813], [-1.93, -4.123, -5.762], [-7.689, -5.444, -5.829], [-3.849, -5.467, -5.802], [-3.83, 0.014, -5.752], [-0.005, 0.07, -5.667], [-7.693, -6.8, -3.846], [-3.846, -6.8, -3.846], [-3.846, -1.36, -3.846], [-7.693, -1.36, -3.846], [-5.77, -2.72, -3.846], [-1.923, -2.72, -3.846], [-5.77, -8.159, -3.846], [-9.616, -8.159, -3.846], [-5.77, -4.08, -1.923], [-1.923, -4.08, -1.923], [-5.77, -9.519, -1.923], [-9.616, -9.519, -1.923], [-3.846, 0.0, -1.923], [0.0, 0.0, -1.923], [-3.846, -5.44, -1.923], [-7.693, -5.44, -1.923], [-3.846, -1.36, 0.0], [-7.693, -1.36, 0.0], [-3.846, -6.8, 0.0], [-7.693, -6.8, 0.0], [-5.77, -8.159, 0.0], [-9.616, -8.159, 0.0], [-1.923, -2.72, 0.0], [-5.77, -2.72, 0.0], [-5.77, -9.519, 1.923], [-9.616, -9.519, 1.923], [-1.923, -4.08, 1.923], [-5.77, -4.08, 1.923], [-3.846, -5.44, 1.923], [-7.693, -5.44, 1.923], [0.0, 0.0, 1.923], [-3.846, 0.0, 1.923], [-3.846, -6.8, 3.846], [-7.693, -6.8, 3.846], [-7.693, -1.36, 3.846], [-3.846, -1.36, 3.846], [-1.923, -2.72, 3.846], [-5.77, -2.72, 3.846], [-9.616, -8.159, 3.846], [-5.77, -8.159, 3.846], [-1.921, -4.109, 5.743], [-5.756, -4.035, 5.776], [-9.63, -9.52, 5.858], [-5.789, -9.547, 5.755], [-0.022, 0.003, 5.787], [-3.849, -0.014, 5.805], [-7.672, -5.399, 5.7], [-3.864, -5.441, 5.747], [-7.723, -6.839, 7.508], [-3.963, -6.851, 7.62], [-5.752, -2.593, 7.668], [-3.726, -1.376, 7.747], [-7.723, -1.323, 7.732], [-1.878, -2.823, 7.7], [-5.854, -8.239, 7.687], [-9.644, -8.114, 7.813], [-4.131, -5.415, 9.447], [-7.69, -5.613, 9.464], [-6.0, -3.948, 9.518], [-2.061, -4.329, 9.552], [-2.994, -0.674, 9.906], [-0.422, -0.38, 9.886], [-5.891, -9.044, 9.947], [-9.276, -8.564, 10.195], [-4.902, -7.055, 10.923], [-6.852, -2.393, 11.186], [-3.703, -9.197, 11.171], [-7.39, -7.238, 11.201], [-7.671, -9.914, 11.389], [-6.075, -0.044, 11.628], [-4.219, -1.799, 11.633], [-2.608, -3.478, 11.686], [-8.543, -5.396, 11.809], [-5.368, -4.498, 12.471], [-1.563, -0.895, 12.458], [-9.883, -7.721, 12.776], [-8.168, -3.426, 12.904], [-4.708, -7.294, 13.212], [-2.656, -5.325, 13.26], [-6.29, -9.007, 13.254], [-6.342, -1.542, 13.476], [-4.386, -0.21, 13.523], [-3.513, -9.919, 14.239], [-7.354, -6.306, 14.27], [-3.542, -2.747, 14.353], [-8.461, -8.88, 14.398], [-6.356, -10.738, 14.908], [-4.649, -5.461, 15.086], [-0.787, -1.904, 15.07], [-6.577, -3.631, 15.067], [-2.755, -7.231, 15.178], [-1.652, -4.582, 15.96], [-5.528, -0.96, 16.12], [-5.456, -8.139, 16.037], [-8.221, -7.398, 16.691], [-4.584, -3.587, 16.841], [-4.532, -10.88, 16.821], [-10.068, -9.239, 16.792], [-6.523, -5.345, 16.961], [-2.691, -1.687, 16.84], [-3.567, -6.348, 17.77], [-7.48, -2.802, 17.805], [-7.399, -9.988, 17.715], [-6.389, -7.265, 18.635], [-2.549, -3.663, 18.513], [-6.538, -0.161, 18.696], [-4.336, -8.994, 18.584], [-8.55, -5.69, 18.657], [-4.469, -1.852, 18.748], [-5.502, -4.581, 19.593], [-1.629, -0.923, 19.505], [-9.349, -8.215, 19.537], [-4.509, -7.344, 20.542], [-8.38, -3.707, 20.37], [-8.477, -10.858, 20.505], [-6.426, -9.185, 20.298], [-2.801, -5.335, 20.492], [-6.355, -1.998, 20.545], [-7.442, -6.424, 21.335], [-3.571, -2.706, 21.309], [-3.542, -10.024, 21.315], [-10.17, -7.215, 22.271], [-6.638, -3.912, 22.326], [-2.538, -0.027, 22.183], [-8.262, -9.013, 22.275], [-4.646, -5.594, 22.426], [-8.364, -1.863, 22.211], [-1.682, -4.549, 23.031], [-5.475, -0.933, 23.083], [-5.456, -8.229, 23.051]]}, "structure_relaxed_in_r2scan": {"lattice_angstrom": [[-7.693, 0.0, 0.0], [-3.846, -10.879, 0.0], [1.287, -1.419, 39.171]], "species": ["Ir", "Ir", "Ir", "Ir", "Ir", "Ir", "Sc", "Sc", "Sc", "Ir", "Si", "Si", "Ir", "Ir", "Ir", "Si", "Sc", "Sc", "Si", "Si", "Si", "Ir", "Ir", "Si", "Si", "Sc", "Sc", "Si", "Si", "Si", "Si", "Si", "Si", "Si", "Si", "Si", "Si", "Si", "Si", "Si", "Si", "Si", "Si", "Si", "Si", "Si", "Si", "Si", "Si", "Si", "Si", "Si", "Si", "Si", "Si", "Si", "Si", "Si", "Si", "Si", "Si", "Si", "Si", "Si", "Si", "Si", "Si", "Si", "Si", "Si", "Si", "Si", "Si", "Si", "Si", "Si", "Si", "Si", "Si", "Si", "Si", "Si", "Si", "Si", "Si", "Si", "Si", "Si", "Si", "Si", "Si", "Si", "Si", "Si", "Si", "Si", "Si", "Si", "Si", "Si", "Si", "Si", "Si", "Si", "Si", "Si", "Si", "Si", "Si", "Si", "Si", "Si", "Si", "Si", "Si", "Si", "Si", "Ir", "Ir", "Ir", "Si", "Ir", "Si", "Si", "Sc", "Sc", "Si", "Ir", "Ir", "Ir", "Si", "Ir", "Si", "Sc", "Sc", "Sc", "Ir", "Ir", "Ir", "Ir", "Ir", "Ir", "Sc", "Sc", "Sc", "Ir", "Ir", "Ir", "Ir", "Ir", "Ir", "Sc", "Sc", "Sc", "Ir", "Ir", "Ir", "Ir", "Ir", "Ir", "Sc", "Sc", "Sc", "Ir", "Ir", "Ir", "Ir", "Ir", "Ir", "Sc", "Sc", "Sc", "Ir", "Ir", "Ir", "Ir", "Ir", "Ir", "Sc", "Sc", "Sc"], "cartesian_positions_angstrom": [[-5.736, -2.015, -15.308], [-5.672, -9.404, -15.232], [-3.719, -0.317, -15.124], [-3.782, -7.624, -15.055], [-9.502, -5.852, -14.91], [-7.456, -3.905, -14.492], [-8.59, -8.616, -14.367], [-4.717, -5.039, -14.261], [-0.952, -1.269, -14.406], [-3.628, -2.396, -13.522], [-1.998, -4.084, -13.39], [-7.646, -5.956, -13.354], [-3.885, -9.609, -13.219], [-5.893, -7.563, -13.222], [-5.51, -0.439, -13.091], [-6.02, -2.877, -12.965], [-2.843, -6.778, -12.476], [-6.637, -10.414, -12.569], [-9.636, -9.397, -11.784], [-7.833, -7.825, -11.713], [-2.081, -2.227, -11.689], [-7.861, -4.046, -11.524], [-3.933, -4.034, -11.287], [-4.719, -8.51, -11.353], [-4.56, -1.559, -11.207], [-7.469, -0.982, -11.403], [-5.771, -5.919, -10.995], [-8.476, -6.005, -10.171], [-5.966, -3.206, -10.147], [-1.914, -3.704, -9.823], [-3.149, -5.795, -9.849], [-5.725, -9.599, -9.533], [-3.821, -0.092, -9.489], [-9.594, -9.656, -9.454], [-3.842, -10.845, -9.061], [-7.736, -6.669, -7.874], [-5.777, -2.764, -7.768], [-3.815, -6.778, -7.779], [-5.828, -8.065, -7.767], [-1.887, -2.753, -7.664], [-9.575, -8.128, -7.698], [-3.822, -1.435, -7.608], [-7.669, -1.459, -7.388], [-9.601, -9.505, -5.774], [-5.791, -9.453, -5.806], [-5.761, -4.1, -5.81], [-1.931, -4.12, -5.764], [-7.692, -5.443, -5.823], [-3.85, -5.467, -5.8], [-3.837, 0.009, -5.756], [-0.014, 0.062, -5.67], [-7.693, -6.8, -3.846], [-3.846, -6.8, -3.846], [-3.846, -1.36, -3.846], [-7.693, -1.36, -3.846], [-5.77, -2.72, -3.846], [-1.923, -2.72, -3.846], [-5.77, -8.159, -3.846], [-9.616, -8.159, -3.846], [-5.77, -4.08, -1.923], [-1.923, -4.08, -1.923], [-5.77, -9.519, -1.923], [-9.616, -9.519, -1.923], [-3.846, 0.0, -1.923], [0.0, 0.0, -1.923], [-3.846, -5.44, -1.923], [-7.693, -5.44, -1.923], [-3.846, -1.36, 0.0], [-7.693, -1.36, 0.0], [-3.846, -6.8, 0.0], [-7.693, -6.8, 0.0], [-5.77, -8.159, 0.0], [-9.616, -8.159, 0.0], [-1.923, -2.72, 0.0], [-5.77, -2.72, 0.0], [-5.77, -9.519, 1.923], [-9.616, -9.519, 1.923], [-1.923, -4.08, 1.923], [-5.77, -4.08, 1.923], [-3.846, -5.44, 1.923], [-7.693, -5.44, 1.923], [0.0, 0.0, 1.923], [-3.846, 0.0, 1.923], [-3.846, -6.8, 3.846], [-7.693, -6.8, 3.846], [-7.693, -1.36, 3.846], [-3.846, -1.36, 3.846], [-1.923, -2.72, 3.846], [-5.77, -2.72, 3.846], [-9.616, -8.159, 3.846], [-5.77, -8.159, 3.846], [-1.945, -4.112, 5.734], [-5.77, -4.04, 5.774], [-9.656, -9.526, 5.847], [-5.812, -9.545, 5.758], [-0.045, -0.004, 5.788], [-3.87, -0.017, 5.804], [-7.694, -5.399, 5.701], [-3.881, -5.452, 5.759], [-7.786, -6.836, 7.512], [-3.995, -6.855, 7.639], [-5.784, -2.604, 7.657], [-3.772, -1.362, 7.758], [-7.755, -1.327, 7.737], [-1.925, -2.812, 7.668], [-5.9, -8.225, 7.683], [-9.689, -8.161, 7.814], [-4.189, -5.466, 9.521], [-7.788, -5.577, 9.443], [-6.045, -3.97, 9.501], [-2.13, -4.286, 9.528], [-3.004, -0.629, 9.894], [-0.456, -0.43, 9.912], [-5.942, -9.013, 9.926], [-9.406, -8.642, 10.201], [-5.093, -7.068, 11.04], [-6.804, -2.34, 11.161], [-3.823, -9.272, 11.168], [-7.621, -7.209, 11.169], [-7.651, -9.873, 11.428], [-6.048, -0.011, 11.611], [-4.199, -1.763, 11.626], [-2.584, -3.445, 11.696], [-8.615, -5.3, 11.834], [-5.325, -4.446, 12.489], [-1.55, -0.863, 12.469], [-9.775, -7.627, 12.704], [-8.1, -3.366, 12.891], [-4.487, -7.351, 13.26], [-2.684, -5.232, 13.313], [-6.151, -9.008, 13.21], [-6.278, -1.509, 13.487], [-4.332, -0.185, 13.522], [-3.392, -9.886, 14.207], [-7.308, -6.258, 14.246], [-3.477, -2.719, 14.367], [-8.369, -8.826, 14.28], [-6.322, -10.727, 14.933], [-4.702, -5.536, 15.126], [-0.712, -1.864, 15.1], [-6.513, -3.617, 15.066], [-2.578, -7.134, 15.191], [-1.64, -4.568, 15.967], [-5.499, -0.931, 16.127], [-5.432, -8.147, 15.979], [-8.097, -7.451, 16.702], [-4.539, -3.572, 16.833], [-4.471, -10.875, 16.831], [-10.043, -9.18, 16.796], [-6.468, -5.324, 16.995], [-2.579, -1.701, 16.896], [-3.515, -6.348, 17.728], [-7.422, -2.79, 17.823], [-7.33, -9.98, 17.751], [-6.338, -7.209, 18.691], [-2.545, -3.638, 18.573], [-6.507, -0.121, 18.724], [-4.316, -8.961, 18.56], [-8.552, -5.686, 18.604], [-4.475, -1.837, 18.71], [-5.433, -4.587, 19.597], [-1.574, -0.922, 19.549], [-9.333, -8.206, 19.543], [-4.444, -7.359, 20.55], [-8.328, -3.734, 20.362], [-8.43, -10.859, 20.506], [-6.4, -9.153, 20.312], [-2.736, -5.359, 20.52], [-6.316, -2.009, 20.539], [-7.437, -6.41, 21.338], [-3.513, -2.7, 21.339], [-3.483, -10.022, 21.378], [-10.132, -7.242, 22.29], [-6.592, -3.911, 22.345], [-2.468, -0.019, 22.144], [-8.252, -9.066, 22.305], [-4.61, -5.583, 22.4], [-8.302, -1.861, 22.191], [-1.65, -4.538, 23.056], [-5.359, -0.956, 23.158], [-5.423, -8.207, 23.092]]}}], "notes_on_the_results": {"notes": ["in its cell the two crystals have mixed, so the interface isn't abrupt: the barrier there is that of the mixed layer found, and not of the contact's own crystal and face, and the interface energy includes the heat of that reaction, as far as this thin cell and short search let it go", "the search could add or remove atoms at the chemical potentials given, as if from a reservoir, and the interface energy includes what that gained; had the two crystals been their only source, with pure elements left over, the same cells would give −0.39 J/m², or less if those elements reacted in turn"]}, "run_times": ["structure search with the learned potential PET-MAD, 3 runs (83 to 181 atoms): 426 to 609 s each on 16 vCPUs (AMD EPYC, Intel Xeon).", "r²SCAN relaxation in our DFT code (181 atoms): 320 s on 16 vCPUs (AMD EPYC).", "r²SCAN single point in our DFT code (181 atoms): 2,177 s on 16 vCPUs (AMD EPYC)."]}